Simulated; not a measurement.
{"material": "Ti₂Pd on AlN(000-1)", "family": "contacts to nitride semiconductors", "design": {"semiconductor": "AlN", "face": "(000-1)", "contact": "Ti2Pd"}, "name": "Ti₂Pd on AlN(000-1)", "semiconductor": "AlN", "semiconductor_face": "(000-1)", "contact": "Ti2Pd", "contact_structure": "relaxed from COD 1522585", "contact_space_group": "I4/mmm", "spin": "none, so any magnetic order is left out", "terminating_element": null, "segregated_element": null, "method": "Periodic cells of alternating semiconductor and contact, each with two interfaces and its own orientation of the contact, which takes the strain. The learned potential PET-MAD chose each cell's endings and arrangement. Our DFT code then relaxed all but the semiconductor's middle in r²SCAN (PAW, 480 eV). A barrier joins r²SCAN's Fermi level to the bulk's HSE06 band edges through the electrostatic potential in that middle, with spin–orbit coupling in the valence edge. It is the named face's, and the interface energy is the mean of that face's and the opposite one's. The interface energy is against the bulk semiconductor and the strained contact, whose strain energy is the learned potential's, at the chemical potentials given, which are in the middle of any range that is left free, and against the pure element for any added atoms. That with no reservoir has each cell at the potentials that favour it least, of those that the two crystals allow. A relaxation has settled once its forces are under 0.12 eV/Å and the next step promises under 0.03 eV, or once they are under 0.35 eV/Å and two steps have gained under 0.03 eV.", "check_against_measurements": {"summary": "This method failed its comparison with measurements on such contacts. Against published electron barriers of 13 contacts on GaN and AlN, it was 1.16 eV off (root mean square), though studies of n-type and p-type layers differ by more than that among themselves. Within one study, the difference between two contacts was 1.00 eV off, which is worse than the 0.42 eV of predicting none. AlGaN₂, BN, most compounds and interface energies are unchecked. That comparison came before the search was made to favour stoichiometric faces, and a rerun of most of its cases was still worse than predicting none. The calculated gaps of GaN and AlN are 3.15 and 5.61 eV, against a measured 3.43 (Liu et al., MRS Proceedings) and 6.02 (Physical Review B 82, 075208, 2010). So these values are this method's, and aren't known to be a real contact's.", "properties": {}}, "notes": ["on this polar face the barrier is rough, as the potential's slope in the semiconductor's middle is followed in a straight line to the face", "every interface is clean and at 0 K; the search lets the outer 3 to 4 Å of each crystal mix, which for a reactive metal can take up most or all of the contact, as that may be only 11 Å thick", "the search is short and can miss the lowest arrangement, and the barriers have no image lowering or band bending", "the k-mesh is shifted to leave out the zone's centre, so states at a band's very edge aren't sampled; a negative barrier means that the Fermi level lies in the band, and its size is rough", "VASP supplied the band edges' small steps from the k-mesh to the true extrema, and the spin–orbit shift", "in choosing the cells, any more or less N than a stoichiometric face has was priced at whichever end of the semiconductor's range of chemical potentials favours it least", "the search could add or remove outer atoms, so the element that meets the contact needn't be the one that usually ends this face"], "electron_barrier_eV": 1.31, "hole_barrier_eV": 4.3, "hse06_band_gap_eV": 5.61, "interface_energy_J_per_m2": 1.79, "interface_energy_with_no_reservoir_J_per_m2": 1.84, "values_are": "means over the cells", "cells_without_a_result": 0, "barrier_standard_error_eV": 0.44, "barrier_standard_error_is": "from these cells' scatter", "chemical_potentials_against_the_elements_eV": {"Al": -1.63, "N": -1.63, "Ti": -0.35, "Pd": -0.7}, "cells": [{"contact_face": "(110)", "contact_strains_percent": [3.3, -1.0], "area_angstrom2": 66.8, "formula": "Al72N72Pd21Ti42", "electron_barrier_eV": 1.75, "hole_barrier_eV": 3.86, "interface_energy_J_per_m2": 1.76, "rough_electron_barrier_at_the_opposite_face_eV": 2.65, "k_mesh": [6, 2, 1], "largest_force_eV_per_angstrom": 0.038, "relaxation_settled": true, "thickest_mixed_layer_angstrom": 0.0, "contact_atoms": 63, "contact_atoms_over_3.6_angstrom_from_the_semiconductors": 45, "structure_from_the_learned_potential": {"lattice_angstrom": [[4.659, 2.69, 0.0], [-6.212, 10.759, 0.0], [1.663, -3.367, 37.837]], "species": ["Ti", "Ti", "Pd", "Ti", "Ti", "Ti", "Ti", "Pd", "Pd", "Ti", "Pd", "Pd", "Ti", "Pd", "Ti", "Ti", "Ti", "Pd", "Al", "Al", "Al", "Al", "Al", "Al", "Al", "Al", "N", "N", "N", "N", "N", "N", "N", "N", "Al", "Al", "Al", "Al", "Al", "Al", "Al", "Al", "N", "N", "N", "N", "N", "N", "N", "N", "Al", "Al", "Al", "Al", "Al", "Al", "Al", "Al", "N", "N", "N", "N", "N", "N", "N", "N", "Al", "Al", "Al", "Al", "Al", "Al", "Al", "Al", "N", "N", "N", "N", "N", "N", "N", "N", "Al", "Al", "Al", "Al", "Al", "Al", "Al", "Al", "N", "N", "N", "N", "N", "N", "N", "N", "Al", "Al", "Al", "Al", "Al", "Al", "Al", "Al", "N", "N", "N", "N", "N", "N", "N", "N", "Al", "Al", "Al", "Al", "Al", "Al", "Al", "Al", "N", "N", "N", "N", "N", "N", "N", "N", "Al", "Al", "Al", "Al", "Al", "Al", "Al", "Al", "N", "N", "N", "N", "N", "N", "N", "N", "Al", "Al", "Al", "Al", "Al", "Al", "Al", "Al", "N", "N", "N", "N", "N", "N", "N", "N", "Ti", "Ti", "Ti", "Ti", "Ti", "Ti", "Ti", "Pd", "Pd", "Pd", "Pd", "Ti", "Ti", "Ti", "Pd", "Ti", "Ti", "Ti", "Ti", "Ti", "Ti", "Ti", "Ti", "Ti", "Pd", "Pd", "Pd", "Ti", "Ti", "Ti", "Ti", "Ti", "Ti", "Pd", "Pd", "Pd", "Ti", "Ti", "Ti", "Ti", "Ti", "Ti", "Pd", "Pd", "Pd"], "cartesian_positions_angstrom": [[1.214, 7.799, -14.883], [-0.246, 5.4, -14.802], [-2.168, 7.488, -14.838], [-0.842, 9.855, -14.747], [-4.108, 9.584, -14.707], [1.643, 3.309, -14.672], [0.16, 0.896, -14.639], [-1.612, 3.005, -14.698], [-2.745, 11.97, -14.611], [-3.696, 7.327, -12.725], [-1.863, 5.29, -12.656], [-0.267, 7.701, -12.689], [1.478, 5.678, -12.621], [-2.501, 9.653, -12.575], [-1.129, 11.894, -12.515], [-4.44, 11.754, -12.491], [-0.005, 3.277, -12.498], [3.22, 3.503, -12.418], [-0.138, 5.369, -10.331], [1.498, 8.047, -10.328], [-1.555, 8.088, -10.296], [-0.003, 0.091, -10.255], [1.628, 2.745, -10.258], [3.062, 5.298, -10.24], [-3.029, 10.704, -10.231], [-4.6, 8.091, -10.185], [-0.031, 3.549, -9.756], [1.486, 6.228, -9.756], [-4.589, 11.676, -9.736], [-1.518, 11.715, -9.713], [-1.624, 6.286, -9.66], [-0.006, 8.964, -9.642], [-3.059, 8.964, -9.564], [3.123, 3.583, -9.531], [1.528, 6.267, -7.782], [-0.013, 3.581, -7.776], [-4.637, 11.664, -7.762], [-1.533, 11.676, -7.748], [-1.577, 6.275, -7.751], [-0.002, 8.956, -7.73], [-3.083, 8.964, -7.686], [3.11, 3.588, -7.668], [-0.012, 5.367, -7.209], [-3.088, 10.782, -7.184], [1.534, 2.687, -7.183], [3.092, 5.399, -7.188], [1.544, 8.047, -7.182], [-6.181, 10.767, -7.173], [-0.001, 10.759, -7.174], [-1.542, 8.055, -7.145], [-4.658, 8.068, -5.257], [-3.099, 10.769, -5.26], [1.552, 8.061, -5.267], [-1.546, 8.062, -5.247], [3.099, 5.391, -5.267], [-0.004, 5.375, -5.279], [0.014, 0.001, -5.256], [1.543, 2.689, -5.262], [-1.549, 11.659, -4.685], [1.559, 0.9, -4.684], [0.005, 8.966, -4.684], [-3.104, 8.971, -4.693], [1.544, 6.27, -4.689], [-1.554, 6.266, -4.688], [3.106, 3.588, -4.705], [-0.004, 3.586, -4.69], [-1.553, 11.656, -2.781], [1.553, 0.897, -2.781], [0.0, 8.966, -2.781], [-3.106, 8.966, -2.781], [1.553, 6.276, -2.781], [-1.553, 6.276, -2.781], [3.106, 3.586, -2.781], [0.0, 3.586, -2.781], [-4.659, 8.069, -2.193], [-3.106, 10.759, -2.193], [1.553, 8.069, -2.193], [-1.553, 8.069, -2.193], [3.106, 5.38, -2.193], [0.0, 5.38, -2.193], [0.0, 0.0, -2.193], [1.553, 2.69, -2.193], [-4.659, 8.069, -0.294], [-3.106, 10.759, -0.294], [1.553, 8.069, -0.294], [-1.553, 8.069, -0.294], [3.106, 5.38, -0.294], [0.0, 5.38, -0.294], [0.0, 0.0, -0.294], [1.553, 2.69, -0.294], [-1.553, 11.656, 0.294], [1.553, 0.897, 0.294], [0.0, 8.966, 0.294], [-3.106, 8.966, 0.294], [1.553, 6.276, 0.294], [-1.553, 6.276, 0.294], [3.106, 3.586, 0.294], [0.0, 3.586, 0.294], [-1.553, 11.656, 2.193], [1.553, 0.897, 2.193], [0.0, 8.966, 2.193], [-3.106, 8.966, 2.193], [1.553, 6.276, 2.193], [-1.553, 6.276, 2.193], [3.106, 3.586, 2.193], [0.0, 3.586, 2.193], [-4.659, 8.069, 2.781], [-3.106, 10.759, 2.781], [1.553, 8.069, 2.781], [-1.553, 8.069, 2.781], [3.106, 5.38, 2.781], [0.0, 5.38, 2.781], [0.0, 0.0, 2.781], [1.553, 2.69, 2.781], [-4.659, 8.071, 4.673], [-3.101, 10.757, 4.67], [1.551, 8.073, 4.673], [-1.555, 8.071, 4.675], [3.107, 5.379, 4.658], [-0.003, 5.381, 4.661], [0.005, -0.004, 4.666], [1.555, 2.688, 4.658], [-1.554, 11.657, 5.304], [1.557, 0.898, 5.286], [-0.005, 8.971, 5.293], [-3.11, 8.969, 5.302], [1.554, 6.269, 5.27], [-1.55, 6.276, 5.291], [3.107, 3.583, 5.274], [0.003, 3.583, 5.276], [3.114, 3.587, 7.136], [1.545, 6.265, 7.138], [0.007, 3.592, 7.143], [-4.644, 11.657, 7.155], [-1.556, 6.274, 7.175], [-0.017, 8.974, 7.178], [-1.547, 11.655, 7.187], [-3.118, 8.964, 7.189], [1.538, 8.045, 7.748], [-1.54, 2.683, 7.759], [0.007, 0.028, 7.785], [-1.568, 8.072, 7.804], [1.563, 2.693, 7.787], [0.011, 5.364, 7.792], [-3.109, 10.768, 7.825], [-0.008, 10.764, 7.837], [1.538, 8.035, 9.6], [3.108, 5.377, 9.599], [0.017, 0.035, 9.629], [1.551, 2.704, 9.632], [-1.556, 8.029, 9.682], [-0.03, 5.389, 9.674], [-3.057, 10.773, 9.699], [-0.025, 10.761, 9.741], [-1.599, 6.22, 10.201], [0.018, 8.929, 10.266], [-1.564, 11.761, 10.311], [1.588, 6.213, 10.312], [-3.132, 8.987, 10.37], [3.084, 3.605, 10.369], [-0.017, 3.564, 10.372], [1.573, 0.949, 10.406], [-0.123, 1.83, 11.88], [1.406, 4.366, 11.964], [3.073, 2.035, 11.991], [-2.032, 4.119, 12.062], [-4.702, 10.397, 12.148], [0.431, 8.817, 12.25], [-2.743, 8.528, 12.328], [-0.868, 6.493, 12.419], [-1.341, 10.817, 12.524], [-0.385, 4.1, 14.124], [-1.58, 13.172, 14.275], [1.376, 2.072, 14.242], [2.898, 4.496, 14.236], [0.876, 6.516, 14.31], [-1.047, 8.591, 14.44], [-2.977, 10.704, 14.423], [-2.399, 6.226, 14.428], [-4.37, 8.286, 14.478], [0.577, 8.739, 16.601], [-4.633, 10.547, 16.562], [1.122, 4.288, 16.459], [-2.655, 8.469, 16.621], [3.053, 2.201, 16.5], [-2.079, 4.0, 16.496], [-1.322, 10.85, 16.609], [-0.228, 1.903, 16.459], [-0.752, 6.376, 16.552], [-4.351, 8.297, 18.788], [1.375, 2.039, 18.674], [0.854, 6.504, 18.709], [-2.91, 10.71, 18.76], [2.815, 4.443, 18.658], [-2.38, 6.229, 18.758], [-1.547, 13.104, 18.726], [-0.496, 4.135, 18.676], [-1.041, 8.609, 18.798], [-4.593, 10.544, 20.931], [1.131, 4.268, 20.855], [0.551, 8.737, 20.954], [3.079, 2.189, 20.888], [-2.122, 3.996, 20.896], [-2.66, 8.457, 20.979], [-0.214, 1.905, 20.833], [-0.771, 6.366, 20.931], [-1.299, 10.844, 20.977]]}, "structure_relaxed_in_r2scan": {"lattice_angstrom": [[4.659, 2.69, 0.0], [-6.212, 10.759, 0.0], [1.679, -3.326, 37.788]], "species": ["Ti", "Ti", "Pd", "Ti", "Ti", "Ti", "Ti", "Pd", "Pd", "Ti", "Pd", "Pd", "Ti", "Pd", "Ti", "Ti", "Ti", "Pd", "Al", "Al", "Al", "Al", "Al", "Al", "Al", "Al", "N", "N", "N", "N", "N", "N", "N", "N", "Al", "Al", "Al", "Al", "Al", "Al", "Al", "Al", "N", "N", "N", "N", "N", "N", "N", "N", "Al", "Al", "Al", "Al", "Al", "Al", "Al", "Al", "N", "N", "N", "N", "N", "N", "N", "N", "Al", "Al", "Al", "Al", "Al", "Al", "Al", "Al", "N", "N", "N", "N", "N", "N", "N", "N", "Al", "Al", "Al", "Al", "Al", "Al", "Al", "Al", "N", "N", "N", "N", "N", "N", "N", "N", "Al", "Al", "Al", "Al", "Al", "Al", "Al", "Al", "N", "N", "N", "N", "N", "N", "N", "N", "Al", "Al", "Al", "Al", "Al", "Al", "Al", "Al", "N", "N", "N", "N", "N", "N", "N", "N", "Al", "Al", "Al", "Al", "Al", "Al", "Al", "Al", "N", "N", "N", "N", "N", "N", "N", "N", "Al", "Al", "Al", "Al", "Al", "Al", "Al", "Al", "N", "N", "N", "N", "N", "N", "N", "N", "Ti", "Ti", "Ti", "Ti", "Ti", "Ti", "Ti", "Pd", "Pd", "Pd", "Pd", "Ti", "Ti", "Ti", "Pd", "Ti", "Ti", "Ti", "Ti", "Ti", "Ti", "Ti", "Ti", "Ti", "Pd", "Pd", "Pd", "Ti", "Ti", "Ti", "Ti", "Ti", "Ti", "Pd", "Pd", "Pd", "Ti", "Ti", "Ti", "Ti", "Ti", "Ti", "Pd", "Pd", "Pd"], "cartesian_positions_angstrom": [[1.129, 7.783, -14.845], [-0.277, 5.375, -14.776], [-2.246, 7.478, -14.822], [-0.912, 9.835, -14.752], [-4.162, 9.57, -14.714], [1.611, 3.297, -14.689], [0.131, 0.892, -14.678], [-1.655, 2.993, -14.751], [-2.786, 11.964, -14.686], [-3.789, 7.289, -12.729], [-1.952, 5.318, -12.714], [-0.35, 7.652, -12.659], [1.484, 5.662, -12.653], [-2.582, 9.602, -12.588], [-1.226, 11.904, -12.548], [-4.496, 11.712, -12.501], [-0.042, 3.261, -12.518], [3.197, 3.46, -12.489], [-0.111, 5.364, -10.366], [1.508, 8.036, -10.341], [-1.54, 8.092, -10.315], [-0.008, 0.087, -10.297], [1.603, 2.736, -10.299], [3.054, 5.304, -10.26], [-3.042, 10.71, -10.26], [-4.619, 8.116, -10.218], [-0.041, 3.554, -9.73], [1.492, 6.235, -9.722], [-4.6, 11.673, -9.722], [-1.531, 11.71, -9.695], [-1.606, 6.282, -9.674], [0.007, 8.984, -9.65], [-3.06, 8.964, -9.576], [3.11, 3.58, -9.554], [1.531, 6.266, -7.798], [-0.013, 3.58, -7.8], [-4.638, 11.665, -7.792], [-1.537, 11.677, -7.773], [-1.566, 6.275, -7.781], [0.006, 8.963, -7.758], [-3.079, 8.965, -7.714], [3.108, 3.586, -7.705], [-0.01, 5.367, -7.192], [-3.089, 10.78, -7.172], [1.536, 2.687, -7.173], [3.093, 5.394, -7.174], [1.551, 8.054, -7.176], [-6.185, 10.769, -7.166], [0.002, 10.764, -7.165], [-1.535, 8.058, -7.146], [-4.658, 8.07, -5.268], [-3.1, 10.769, -5.271], [1.554, 8.063, -5.278], [-1.544, 8.063, -5.261], [3.101, 5.389, -5.276], [-0.002, 5.375, -5.286], [0.013, 0.003, -5.269], [1.544, 2.689, -5.274], [-1.548, 11.66, -4.674], [1.559, 0.9, -4.673], [0.007, 8.967, -4.675], [-3.102, 8.97, -4.682], [1.546, 6.273, -4.678], [-1.552, 6.269, -4.677], [3.106, 3.587, -4.689], [-0.003, 3.586, -4.677], [-1.553, 11.656, -2.781], [1.553, 0.897, -2.781], [0.0, 8.966, -2.781], [-3.106, 8.966, -2.781], [1.553, 6.276, -2.781], [-1.553, 6.276, -2.781], [3.106, 3.586, -2.781], [0.0, 3.586, -2.781], [-4.659, 8.069, -2.193], [-3.106, 10.759, -2.193], [1.553, 8.069, -2.193], [-1.553, 8.069, -2.193], [3.106, 5.38, -2.193], [0.0, 5.38, -2.193], [0.0, 0.0, -2.193], [1.553, 2.69, -2.193], [-4.659, 8.069, -0.294], [-3.106, 10.759, -0.294], [1.553, 8.069, -0.294], [-1.553, 8.069, -0.294], [3.106, 5.38, -0.294], [0.0, 5.38, -0.294], [0.0, 0.0, -0.294], [1.553, 2.69, -0.294], [-1.553, 11.656, 0.294], [1.553, 0.897, 0.294], [0.0, 8.966, 0.294], [-3.106, 8.966, 0.294], [1.553, 6.276, 0.294], [-1.553, 6.276, 0.294], [3.106, 3.586, 0.294], [0.0, 3.586, 0.294], [-1.553, 11.656, 2.193], [1.553, 0.897, 2.193], [0.0, 8.966, 2.193], [-3.106, 8.966, 2.193], [1.553, 6.276, 2.193], [-1.553, 6.276, 2.193], [3.106, 3.586, 2.193], [0.0, 3.586, 2.193], [-4.659, 8.069, 2.781], [-3.106, 10.759, 2.781], [1.553, 8.069, 2.781], [-1.553, 8.069, 2.781], [3.106, 5.38, 2.781], [0.0, 5.38, 2.781], [0.0, 0.0, 2.781], [1.553, 2.69, 2.781], [-4.658, 8.071, 4.685], [-3.098, 10.756, 4.682], [1.555, 8.074, 4.685], [-1.553, 8.07, 4.686], [3.11, 5.378, 4.668], [-0.002, 5.38, 4.675], [0.006, -0.007, 4.678], [1.557, 2.686, 4.669], [-1.552, 11.658, 5.296], [1.559, 0.895, 5.272], [-0.001, 8.971, 5.274], [-3.108, 8.968, 5.284], [1.559, 6.268, 5.253], [-1.547, 6.276, 5.281], [3.11, 3.582, 5.263], [0.007, 3.579, 5.263], [3.118, 3.587, 7.146], [1.554, 6.263, 7.14], [0.014, 3.585, 7.151], [-4.641, 11.652, 7.161], [-1.548, 6.274, 7.193], [-0.009, 8.973, 7.178], [-1.545, 11.654, 7.209], [-3.111, 8.962, 7.191], [1.542, 8.042, 7.714], [-1.536, 2.681, 7.74], [0.009, 0.031, 7.768], [-1.559, 8.077, 7.768], [1.572, 2.686, 7.764], [0.023, 5.358, 7.748], [-3.111, 10.761, 7.797], [0.002, 10.76, 7.8], [1.549, 8.037, 9.594], [3.109, 5.39, 9.61], [0.015, 0.03, 9.647], [1.557, 2.698, 9.636], [-1.544, 8.031, 9.682], [-0.018, 5.381, 9.658], [-3.062, 10.76, 9.704], [-0.017, 10.763, 9.736], [-1.576, 6.225, 10.104], [0.03, 8.936, 10.229], [-1.565, 11.74, 10.22], [1.582, 6.228, 10.261], [-3.113, 8.974, 10.32], [3.087, 3.61, 10.335], [0.002, 3.565, 10.293], [1.57, 0.937, 10.371], [-0.151, 1.871, 11.857], [1.392, 4.38, 11.935], [3.05, 2.066, 11.985], [-2.121, 4.107, 12.116], [-4.73, 10.449, 12.172], [0.352, 8.838, 12.227], [-2.782, 8.518, 12.309], [-0.939, 6.486, 12.373], [-1.353, 10.846, 12.49], [-0.387, 4.068, 14.096], [-1.631, 13.247, 14.28], [1.379, 2.068, 14.232], [2.838, 4.514, 14.217], [0.806, 6.513, 14.305], [-1.106, 8.592, 14.435], [-2.986, 10.717, 14.408], [-2.457, 6.238, 14.396], [-4.412, 8.307, 14.464], [0.539, 8.74, 16.56], [-4.67, 10.57, 16.532], [1.102, 4.307, 16.445], [-2.694, 8.482, 16.578], [3.015, 2.213, 16.483], [-2.114, 4.01, 16.473], [-1.35, 10.87, 16.57], [-0.267, 1.923, 16.439], [-0.806, 6.374, 16.51], [-4.382, 8.309, 18.73], [1.336, 2.059, 18.657], [0.822, 6.516, 18.674], [-2.944, 10.725, 18.706], [2.785, 4.46, 18.65], [-2.417, 6.237, 18.712], [-1.576, 13.119, 18.698], [-0.524, 4.141, 18.655], [-1.074, 8.613, 18.744], [-4.61, 10.565, 20.876], [1.088, 4.282, 20.819], [0.525, 8.752, 20.892], [3.039, 2.211, 20.842], [-2.156, 4.007, 20.854], [-2.697, 8.475, 20.908], [-0.237, 1.9, 20.852], [-0.816, 6.384, 20.886], [-1.333, 10.859, 20.895]]}}, {"contact_face": "(101)", "contact_strains_percent": [3.4, 0.1], "area_angstrom2": 66.8, "formula": "Al72N72Pd21Ti40", "electron_barrier_eV": 0.87, "hole_barrier_eV": 4.74, "interface_energy_J_per_m2": 1.83, "rough_electron_barrier_at_the_opposite_face_eV": 3.04, "k_mesh": [4, 4, 1], "largest_force_eV_per_angstrom": 0.042, "relaxation_settled": true, "thickest_mixed_layer_angstrom": 0.0, "contact_atoms": 61, "contact_atoms_over_3.6_angstrom_from_the_semiconductors": 42, "structure_from_the_learned_potential": {"lattice_angstrom": [[6.212, 0.0, 0.0], [0.0, 10.759, 0.0], [1.557, -5.176, 37.518]], "species": ["Pd", "Pd", "Pd", "Pd", "Ti", "Ti", "Ti", "Ti", "Ti", "Ti", "Ti", "Ti", "Pd", "Pd", "Pd", "Pd", "Pd", "Al", "Al", "Al", "Al", "Al", "Al", "Al", "Al", "N", "N", "N", "N", "N", "N", "N", "N", "Al", "Al", "Al", "Al", "Al", "Al", "Al", "Al", "N", "N", "N", "N", "N", "N", "N", "N", "Al", "Al", "Al", "Al", "Al", "Al", "Al", "Al", "N", "N", "N", "N", "N", "N", "N", "N", "Al", "Al", "Al", "Al", "Al", "Al", "Al", "Al", "N", "N", "N", "N", "N", "N", "N", "N", "Al", "Al", "Al", "Al", "Al", "Al", "Al", "Al", "N", "N", "N", "N", "N", "N", "N", "N", "Al", "Al", "Al", "Al", "Al", "Al", "Al", "Al", "N", "N", "N", "N", "N", "N", "N", "N", "Al", "Al", "Al", "Al", "Al", "Al", "Al", "Al", "N", "N", "N", "N", "N", "N", "N", "N", "Al", "Al", "Al", "Al", "Al", "Al", "Al", "Al", "N", "N", "N", "N", "N", "N", "N", "N", "Al", "Al", "Al", "Al", "Al", "Al", "Al", "Al", "N", "N", "N", "N", "N", "N", "N", "N", "Ti", "Ti", "Ti", "Ti", "Ti", "Ti", "Ti", "Ti", "Pd", "Pd", "Pd", "Pd", "Ti", "Ti", "Ti", "Ti", "Ti", "Ti", "Ti", "Ti", "Pd", "Pd", "Pd", "Pd", "Ti", "Ti", "Ti", "Ti", "Ti", "Ti", "Ti", "Ti", "Pd", "Pd", "Pd", "Pd", "Ti", "Ti", "Ti", "Ti", "Ti", "Ti", "Ti", "Ti"], "cartesian_positions_angstrom": [[4.662, 8.506, -15.409], [1.554, 8.359, -15.32], [3.117, 2.929, -15.172], [6.206, 2.931, -15.172], [6.226, 10.519, -14.396], [3.098, 10.52, -14.397], [1.558, 5.066, -14.307], [4.662, 5.059, -14.189], [3.209, 7.43, -13.418], [6.115, 7.432, -13.416], [1.559, 1.689, -13.22], [4.664, 1.708, -13.242], [1.555, 9.488, -12.532], [4.658, 9.531, -12.521], [3.11, 3.749, -12.388], [6.227, 3.749, -12.389], [1.561, 6.147, -12.006], [0.003, 10.712, -10.426], [3.107, 10.712, -10.424], [4.66, 8.08, -10.327], [4.66, 2.742, -10.28], [1.554, 2.754, -10.258], [1.554, 8.07, -10.216], [6.191, 5.338, -10.164], [3.128, 5.337, -10.161], [4.661, 0.904, -9.816], [1.555, 0.911, -9.815], [4.66, 6.286, -9.684], [3.111, 8.957, -9.671], [6.209, 8.958, -9.672], [1.553, 6.261, -9.604], [3.114, 3.567, -9.567], [6.205, 3.568, -9.567], [4.659, 0.897, -7.823], [1.553, 0.896, -7.821], [6.209, 8.974, -7.754], [3.11, 8.974, -7.754], [4.659, 6.291, -7.726], [1.553, 6.278, -7.683], [3.109, 3.571, -7.675], [6.209, 3.571, -7.675], [3.107, 0.014, -7.224], [6.212, 0.013, -7.224], [4.659, 8.077, -7.176], [1.554, 8.079, -7.176], [6.205, 5.382, -7.158], [1.553, 2.666, -7.163], [3.114, 5.382, -7.158], [4.659, 2.662, -7.158], [-0.003, 5.382, -5.244], [1.554, 8.08, -5.26], [0.001, 0.006, -5.289], [1.554, 2.674, -5.254], [3.111, 5.382, -5.245], [4.66, 8.077, -5.263], [3.107, 10.765, -5.289], [4.66, 2.672, -5.253], [4.659, 6.282, -4.681], [6.211, 8.973, -4.694], [4.659, 0.885, -4.688], [6.212, 3.583, -4.689], [1.553, 6.28, -4.688], [3.107, 8.973, -4.694], [1.553, 0.886, -4.69], [3.106, 3.583, -4.689], [4.659, 6.276, -2.781], [6.212, 8.966, -2.781], [4.659, 0.897, -2.781], [6.212, 3.586, -2.781], [1.553, 6.276, -2.781], [3.106, 8.966, -2.781], [1.553, 0.897, -2.781], [3.106, 3.586, -2.781], [0.0, 5.38, -2.193], [1.553, 8.069, -2.193], [0.0, 0.0, -2.193], [1.553, 2.69, -2.193], [3.106, 5.38, -2.193], [4.659, 8.069, -2.193], [3.106, 10.759, -2.193], [4.659, 2.69, -2.193], [0.0, 5.38, -0.294], [1.553, 8.069, -0.294], [0.0, 0.0, -0.294], [1.553, 2.69, -0.294], [3.106, 5.38, -0.294], [4.659, 8.069, -0.294], [3.106, 10.759, -0.294], [4.659, 2.69, -0.294], [4.659, 6.276, 0.294], [6.212, 8.966, 0.294], [4.659, 0.897, 0.294], [6.212, 3.586, 0.294], [1.553, 6.276, 0.294], [3.106, 8.966, 0.294], [1.553, 0.897, 0.294], [3.106, 3.586, 0.294], [4.659, 6.276, 2.193], [6.212, 8.966, 2.193], [4.659, 0.897, 2.193], [6.212, 3.586, 2.193], [1.553, 6.276, 2.193], [3.106, 8.966, 2.193], [1.553, 0.897, 2.193], [3.106, 3.586, 2.193], [0.0, 5.38, 2.781], [1.553, 8.069, 2.781], [0.0, 0.0, 2.781], [1.553, 2.69, 2.781], [3.106, 5.38, 2.781], [4.659, 8.069, 2.781], [3.106, 10.759, 2.781], [4.659, 2.69, 2.781], [0.001, 5.383, 4.656], [1.554, 8.075, 4.665], [0.001, -0.001, 4.668], [1.554, 2.681, 4.658], [3.107, 5.383, 4.656], [4.66, 8.075, 4.665], [3.107, 10.758, 4.668], [4.66, 2.681, 4.658], [4.659, 6.281, 5.285], [6.212, 8.967, 5.306], [4.659, 0.889, 5.308], [6.212, 3.585, 5.266], [1.553, 6.281, 5.285], [3.106, 8.967, 5.306], [1.553, 0.889, 5.308], [3.106, 3.586, 5.266], [3.105, 3.587, 7.121], [-0.001, 3.587, 7.121], [1.552, 6.287, 7.149], [4.658, 6.287, 7.149], [3.105, 8.974, 7.181], [-0.001, 8.974, 7.181], [4.659, 0.878, 7.188], [1.553, 0.878, 7.188], [4.658, 2.698, 7.758], [1.553, 2.698, 7.758], [6.211, 5.376, 7.762], [3.106, 5.376, 7.762], [1.553, 8.073, 7.821], [4.658, 8.073, 7.821], [6.212, 10.751, 7.858], [3.106, 10.751, 7.858], [4.66, 2.692, 9.591], [1.554, 2.692, 9.591], [0.0, 5.361, 9.601], [3.106, 5.361, 9.601], [1.554, 8.083, 9.68], [4.659, 8.083, 9.68], [0.002, 10.749, 9.748], [3.108, 10.749, 9.748], [4.659, 6.239, 10.315], [1.553, 6.239, 10.315], [6.212, 3.582, 10.328], [3.106, 3.582, 10.328], [1.554, 0.959, 10.362], [4.66, 0.959, 10.362], [0.0, 8.943, 10.444], [3.106, 8.943, 10.444], [3.104, 7.047, 11.805], [-0.002, 7.048, 11.804], [6.211, 1.971, 11.848], [3.105, 1.97, 11.848], [4.653, 4.437, 11.884], [1.547, 4.437, 11.884], [4.663, 9.344, 12.347], [1.557, 9.344, 12.348], [0.009, 0.397, 13.732], [3.116, 0.396, 13.733], [4.667, 6.122, 13.801], [1.557, 6.122, 13.801], [4.663, 2.694, 14.27], [1.559, 2.695, 14.27], [3.111, 8.154, 14.471], [0.005, 8.155, 14.469], [3.112, 4.779, 15.456], [4.666, 10.195, 15.545], [0.007, 4.776, 15.459], [1.557, 10.195, 15.544], [3.113, 1.563, 16.376], [4.67, 6.952, 16.46], [0.007, 1.574, 16.373], [1.556, 6.953, 16.46], [3.112, 8.929, 17.458], [4.659, 3.512, 17.37], [0.006, 8.925, 17.457], [1.565, 3.512, 17.37], [3.112, 5.687, 18.291], [4.676, 0.321, 18.392], [0.006, 5.67, 18.298], [1.549, 0.321, 18.392], [3.113, 2.361, 19.342], [4.674, 7.722, 19.33], [0.007, 2.414, 19.324], [1.554, 7.723, 19.33], [3.114, 9.775, 20.359], [4.64, 4.457, 20.255], [0.008, 9.749, 20.389], [1.585, 4.456, 20.255], [3.112, 6.614, 21.238], [4.693, 1.16, 21.296], [0.007, 6.569, 21.233], [1.534, 1.16, 21.297]]}, "structure_relaxed_in_r2scan": {"lattice_angstrom": [[6.212, 0.0, 0.0], [0.0, 10.759, 0.0], [1.557, -5.133, 37.533]], "species": ["Pd", "Pd", "Pd", "Pd", "Ti", "Ti", "Ti", "Ti", "Ti", "Ti", "Ti", "Ti", "Pd", "Pd", "Pd", "Pd", "Pd", "Al", "Al", "Al", "Al", "Al", "Al", "Al", "Al", "N", "N", "N", "N", "N", "N", "N", "N", "Al", "Al", "Al", "Al", "Al", "Al", "Al", "Al", "N", "N", "N", "N", "N", "N", "N", "N", "Al", "Al", "Al", "Al", "Al", "Al", "Al", "Al", "N", "N", "N", "N", "N", "N", "N", "N", "Al", "Al", "Al", "Al", "Al", "Al", "Al", "Al", "N", "N", "N", "N", "N", "N", "N", "N", "Al", "Al", "Al", "Al", "Al", "Al", "Al", "Al", "N", "N", "N", "N", "N", "N", "N", "N", "Al", "Al", "Al", "Al", "Al", "Al", "Al", "Al", "N", "N", "N", "N", "N", "N", "N", "N", "Al", "Al", "Al", "Al", "Al", "Al", "Al", "Al", "N", "N", "N", "N", "N", "N", "N", "N", "Al", "Al", "Al", "Al", "Al", "Al", "Al", "Al", "N", "N", "N", "N", "N", "N", "N", "N", "Al", "Al", "Al", "Al", "Al", "Al", "Al", "Al", "N", "N", "N", "N", "N", "N", "N", "N", "Ti", "Ti", "Ti", "Ti", "Ti", "Ti", "Ti", "Ti", "Pd", "Pd", "Pd", "Pd", "Ti", "Ti", "Ti", "Ti", "Ti", "Ti", "Ti", "Ti", "Pd", "Pd", "Pd", "Pd", "Ti", "Ti", "Ti", "Ti", "Ti", "Ti", "Ti", "Ti", "Pd", "Pd", "Pd", "Pd", "Ti", "Ti", "Ti", "Ti", "Ti", "Ti", "Ti", "Ti"], "cartesian_positions_angstrom": [[4.661, 8.52, -15.436], [1.555, 8.414, -15.352], [3.108, 2.955, -15.229], [6.214, 2.955, -15.229], [6.207, 10.536, -14.354], [3.116, 10.536, -14.354], [1.555, 5.105, -14.324], [4.661, 5.133, -14.175], [3.214, 7.434, -13.418], [6.107, 7.435, -13.419], [1.556, 1.681, -13.205], [4.661, 1.783, -13.298], [1.555, 9.469, -12.546], [4.661, 9.491, -12.537], [3.092, 3.823, -12.454], [6.23, 3.822, -12.454], [1.553, 6.178, -12.027], [0.001, 10.706, -10.446], [3.105, 10.706, -10.446], [4.659, 8.093, -10.338], [4.659, 2.719, -10.325], [1.553, 2.741, -10.289], [1.553, 8.086, -10.254], [6.181, 5.335, -10.226], [3.137, 5.335, -10.225], [4.659, 0.89, -9.787], [1.553, 0.901, -9.788], [4.659, 6.288, -9.681], [3.108, 8.956, -9.653], [6.21, 8.956, -9.653], [1.553, 6.259, -9.628], [3.117, 3.569, -9.583], [6.201, 3.57, -9.583], [4.659, 0.893, -7.849], [1.553, 0.894, -7.846], [6.209, 8.971, -7.774], [3.109, 8.971, -7.774], [4.659, 6.287, -7.766], [1.553, 6.274, -7.734], [3.11, 3.572, -7.717], [6.208, 3.573, -7.717], [3.106, 0.011, -7.205], [6.212, 0.011, -7.205], [4.659, 8.072, -7.164], [1.553, 8.071, -7.165], [6.206, 5.381, -7.153], [1.553, 2.668, -7.16], [3.112, 5.381, -7.153], [4.659, 2.663, -7.153], [-0.003, 5.381, -5.263], [1.553, 8.075, -5.274], [0.0, 0.006, -5.3], [1.553, 2.676, -5.272], [3.109, 5.382, -5.263], [4.659, 8.074, -5.274], [3.106, 10.765, -5.3], [4.659, 2.674, -5.269], [4.659, 6.281, -4.666], [6.212, 8.972, -4.678], [4.659, 0.888, -4.673], [6.212, 3.584, -4.674], [1.553, 6.279, -4.671], [3.106, 8.973, -4.678], [1.553, 0.89, -4.674], [3.106, 3.584, -4.674], [4.659, 6.276, -2.781], [6.212, 8.966, -2.781], [4.659, 0.897, -2.781], [6.212, 3.586, -2.781], [1.553, 6.276, -2.781], [3.106, 8.966, -2.781], [1.553, 0.897, -2.781], [3.106, 3.586, -2.781], [0.0, 5.38, -2.193], [1.553, 8.069, -2.193], [0.0, 0.0, -2.193], [1.553, 2.69, -2.193], [3.106, 5.38, -2.193], [4.659, 8.069, -2.193], [3.106, 10.759, -2.193], [4.659, 2.69, -2.193], [0.0, 5.38, -0.294], [1.553, 8.069, -0.294], [0.0, 0.0, -0.294], [1.553, 2.69, -0.294], [3.106, 5.38, -0.294], [4.659, 8.069, -0.294], [3.106, 10.759, -0.294], [4.659, 2.69, -0.294], [4.659, 6.276, 0.294], [6.212, 8.966, 0.294], [4.659, 0.897, 0.294], [6.212, 3.586, 0.294], [1.553, 6.276, 0.294], [3.106, 8.966, 0.294], [1.553, 0.897, 0.294], [3.106, 3.586, 0.294], [4.659, 6.276, 2.193], [6.212, 8.966, 2.193], [4.659, 0.897, 2.193], [6.212, 3.586, 2.193], [1.553, 6.276, 2.193], [3.106, 8.966, 2.193], [1.553, 0.897, 2.193], [3.106, 3.586, 2.193], [0.0, 5.38, 2.781], [1.553, 8.069, 2.781], [0.0, 0.0, 2.781], [1.553, 2.69, 2.781], [3.106, 5.38, 2.781], [4.659, 8.069, 2.781], [3.106, 10.759, 2.781], [4.659, 2.69, 2.781], [0.0, 5.384, 4.669], [1.553, 8.072, 4.678], [0.0, -0.004, 4.681], [1.553, 2.68, 4.669], [3.106, 5.384, 4.669], [4.659, 8.072, 4.678], [3.106, 10.755, 4.681], [4.659, 2.68, 4.669], [4.659, 6.281, 5.276], [6.212, 8.964, 5.293], [4.659, 0.889, 5.291], [6.212, 3.587, 5.25], [1.553, 6.281, 5.276], [3.106, 8.964, 5.293], [1.553, 0.889, 5.291], [3.106, 3.587, 5.25], [3.106, 3.586, 7.125], [-0.0, 3.586, 7.125], [1.553, 6.284, 7.168], [4.659, 6.284, 7.168], [3.106, 8.968, 7.193], [0.0, 8.968, 7.193], [4.659, 0.874, 7.197], [1.553, 0.874, 7.197], [4.659, 2.697, 7.721], [1.553, 2.697, 7.721], [6.212, 5.37, 7.739], [3.106, 5.37, 7.739], [1.553, 8.068, 7.802], [4.659, 8.068, 7.802], [6.212, 10.746, 7.816], [3.106, 10.746, 7.816], [4.658, 2.689, 9.583], [1.553, 2.689, 9.583], [-0.0, 5.357, 9.609], [3.106, 5.356, 9.609], [1.553, 8.085, 9.7], [4.659, 8.085, 9.7], [0.0, 10.738, 9.743], [3.106, 10.738, 9.744], [4.659, 6.235, 10.247], [1.553, 6.235, 10.247], [6.211, 3.568, 10.264], [3.106, 3.568, 10.263], [1.553, 0.952, 10.275], [4.66, 0.952, 10.275], [0.0, 8.948, 10.389], [3.106, 8.948, 10.389], [3.107, 7.043, 11.764], [0.001, 7.043, 11.765], [6.21, 1.937, 11.799], [3.104, 1.936, 11.799], [4.657, 4.439, 11.815], [1.553, 4.439, 11.815], [4.663, 9.326, 12.382], [1.557, 9.326, 12.382], [0.006, 0.408, 13.692], [3.112, 0.408, 13.695], [4.664, 6.156, 13.781], [1.556, 6.156, 13.781], [4.663, 2.733, 14.251], [1.558, 2.733, 14.25], [3.111, 8.161, 14.496], [0.005, 8.162, 14.497], [3.111, 4.758, 15.404], [4.666, 10.195, 15.526], [0.005, 4.758, 15.409], [1.556, 10.195, 15.526], [3.112, 1.561, 16.374], [4.665, 6.954, 16.477], [0.006, 1.567, 16.375], [1.558, 6.954, 16.477], [3.112, 8.974, 17.459], [4.66, 3.549, 17.352], [0.006, 8.967, 17.467], [1.562, 3.549, 17.352], [3.112, 5.7, 18.302], [4.673, 0.349, 18.38], [0.006, 5.687, 18.306], [1.55, 0.349, 18.38], [3.112, 2.407, 19.316], [4.661, 7.761, 19.349], [0.006, 2.424, 19.311], [1.562, 7.761, 19.349], [3.112, 9.855, 20.341], [4.646, 4.506, 20.254], [0.006, 9.829, 20.382], [1.577, 4.506, 20.254], [3.112, 6.624, 21.258], [4.683, 1.212, 21.296], [0.006, 6.605, 21.236], [1.541, 1.212, 21.296]]}}], "notes_on_the_results": {"notes": ["the search could add or remove atoms at the chemical potentials given, as if from a reservoir, and the interface energy includes what that gained; had the two crystals been their only source, with pure elements left over, the same cells would give 1.84 J/m², or less if those elements reacted in turn"]}, "run_times": ["structure search with the learned potential PET-MAD, 2 runs (205 to 207 atoms): 572 to 583 s each on 16 vCPUs (Intel Xeon).", "r²SCAN relaxation in our DFT code, 2 runs (205 to 207 atoms): 334 to 597 s each on 16 vCPUs (Intel Xeon).", "r²SCAN single point in our DFT code (207 atoms): 2,215 s on 16 vCPUs (Intel Xeon).", "r²SCAN single point in our DFT code (205 atoms): 304 s on 16 vCPUs (Intel Xeon)."]}